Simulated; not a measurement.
{"formula": "RbSc(SeO3)2", "space_group": "P6_3mc", "property": "relaxed structure and ground state", "method": {"name": "LAK", "program": "VASP 6.6.1", "in_general": "The crystal is relaxed with density functional theory in VASP, a plane-wave PAW code, using LAK, a meta-GGA functional, with spin. DFT starts from a learned potential's guess (PET-MAD or PET-OMat) where that lies near the starting structure, and from the starting structure too where the guess goes far. A few collinear magnetic orders are tried wherever a moment survives, and the relaxation keeps the starting symmetry unless such an order lowers it. All this is at 0 K, for perfectly ordered crystals, without zero-point energy, spin–orbit coupling, a Hubbard U or long-range dispersion forces. VASP gives the energies, forces and stresses, and our own optimiser moves the atoms and the cell, with the stress corrected for the finite cutoff."}, "values": {"volume_Å3_per_atom": 16.73, "density_g_per_cm3": 3.82, "formation_energy_eV_per_atom": -1.927, "band_gap_eV": 4.7, "least_direct_gap_eV": 4.7, "magnetic_order": "none"}, "structure": {"cell": {"a": 5.641, "c": 12.141}, "sites": [["Rb", "2b", "1/3", "2/3", 0], ["Sc", "2b", "1/3", "2/3", 0.3087], ["Se", "2a", 0, 0, 0.3447], ["Se", "2b", "1/3", "2/3", 0.6494], ["O", "6c", 0.1559, 0.8441, 0.4097], ["O", "6c", 0.4903, 0.5097, 0.7098]], "relaxed_in": "LAK", "starting_structure": "a measured one from the Crystallography Open Database", "before_relaxation": {"space_group": "P6_3mc", "cell": {"a": 5.593, "c": 12.233}, "sites": [["Rb", "2b", "1/3", "2/3", 0], ["Sc", "2b", "1/3", "2/3", 0.31], ["Se", "2a", 0, 0, 0.346], ["Se", "2b", "1/3", "2/3", 0.6551], ["O", "6c", 0.1559, 0.8441, 0.4097], ["O", "6c", 0.4894, 0.5106, 0.7129]]}}, "measured": ["Measured at 298 K: a = 5.593 Å and c = 12.233 Å (Song and Ok, Inorganic Chemistry, 2015; COD 4342920). The relaxed volume is 1.0% larger. In the measured cell, the relaxed fractional coordinates put every atom within 0.05 Å of its measured place."], "notes_on_the_results": {"notes": ["Relaxed RbSc(SeO₃)₂: space group P6_3mc, 20 atoms in the primitive cell, 16.73 Å³ per atom, 3.82 g/cm³", "Neighbours: Rb has 9 O (6 at 3.03 and 3 at 3.08 Å). Sc has 6 O (3 at 2.10 and 3 at 2.12 Å) [ScO₆ octahedron]. Se1 has 3 O at 1.72 Å [SeO₃ trigonal pyramid]. Se2 has 3 O at 1.70 Å [SeO₃ trigonal pyramid]. O1 has 1 Se at 1.72 Å, 1 Sc at 2.12 Å (Se–O–Sc 117°) and 2 Rb at 3.03 Å. O2 has 1 Se at 1.70 Å, 1 Sc at 2.10 Å (Se–O–Sc 171°) and 1 Rb at 3.08 Å. The shortest Rb–Sc distance is 3.75 Å.", "Formation energy: −1.927 eV per atom, from bcc Rb (space group Im-3m), hcp Sc (space group P6_3/mmc, ferromagnetic in LAK, unlike the real metal), trigonal Se (space group P3_121) and O₂ molecules.", "Magnetism: no moments survive from a start with parallel spins.", "Band gap (LAK): 4.70 eV, direct, at Γ. The valence bands are as high at a point near k = (0.08, 0.04, 0), to within 0.01 eV. Here k is in the reciprocal axes of the conventional cell."]}, "run_times": {"this_calculation": ["VASP, LAK single point, 2 runs (20 atoms): 5.6 min (32 k-points, spin-polarised, light settings) and 13 min (81 k-points) on 4 vCPUs (Intel Xeon).", "The learned potential PET-OMat, finite-difference Hessian to precondition DFT's relaxation (20 atoms): 10 s on 4 vCPUs (AMD EPYC).", "VASP, LAK relaxation (20 atoms, 32 k-points, 4 steps): 25 min on 4 vCPUs (Intel Xeon).", "VASP, LAK single point with band energies (20 atoms, 32 k-points, bands at 49 k-points): 16 min on 4 vCPUs (Intel Xeon).", "Together these used 4.0 vCPU-hours."]}}